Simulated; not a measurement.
{"material": "amorphous Al₆₈Mg₂₃Si₉ oxide", "family": "silicate glasses and oxynitrides", "design": {"base": "Al", "second": "Mg", "second_percent": 23, "third": "Si", "third_percent": 9, "fourth": null, "fourth_percent": 0, "nitrogen": 0}, "nominal_atomic_percent": {"Al": 27.98, "Mg": 9.47, "O": 58.85, "Si": 3.7}, "method": "One cell of this glass, which learned potentials quenched from the melt and DFT then relaxed. One cell's values scatter about the glass's. Springs kept the hot anions from pairing. So fast a quench leaves more disorder than a real glass has, and the composition may really crystallise or unmix. VASP then calculated the cells in r²SCAN+rVV10 at one k-point, without spin. A learned potential proposes how the ions follow a strain or a field, and directions in which it slides are pinned. That can leave one cell's modulus a fifth too high. The moduli are Voigt's averages, an upper bound. Neighbours are counted within 1.32 times the cation's usual distance to its three nearest anions, and their means are over the cations. The mean bond length averages each kind of bond's median. The formation energy is from the elements' crystals and molecules, with no correction. The electrons' responses are plain r²SCAN's. The spectrum is of independent electrons on a finer mesh, with the empty bands raised by HSE06's shift. Tauc's line is fitted where α is 30,000 to 200,000 per cm, and no gap is given where it ends well below the cells' lowest transitions. The index is at 633 nm, from ε∞ in a finite field, with that spectrum's dispersion.", "check_against_measurements": {"summary": "Against measurements on dense films and bulk glasses of oxides and oxynitrides, this method's mean error, and its root-mean-square error in a change, were: density 1% low and 5% (45 cases); Young's modulus 18% low and 21% (29 cases); index 1% high and 3% (34 cases); dielectric constant κ 3% low and 37% (76 cases); Tauc gap 13% low and 23% (31 cases, and 1 with no value). Over amorphous materials of all sorts, they were 1% high and 2% for 50 bond lengths, and 1% high and 13% for 53 coordination numbers. No formation energy or thermal conductivity was compared.", "properties": {"density": {"bar": "met", "least_change_taken_as_resolved": "12%"}, "Young's modulus": {"bar": "missed, with an error in a change of 21% (23% among films), against a bar of 11% and 64% for predicting no change", "least_change_taken_as_resolved": "26%"}, "refractive index": {"bar": "missed, with an error in a change of 4.1% among films, against a bar of 3.5% and 19% for predicting no change", "least_change_taken_as_resolved": "7%"}, "dielectric constant κ": {"bar": "missed, with an error in a change of 37% (45% among films), against a bar of 15% and 90% for predicting no change", "least_change_taken_as_resolved": "45%"}, "Tauc gap": {"bar": "missed, with an error in a change of 23%, against a bar of 9% and 39% for predicting no change", "least_change_taken_as_resolved": "26%"}, "mean bond length": {"bar": "missed, with an error in a change of 2.7% among films, against a bar of 2% and 22% for predicting no change", "least_change_taken_as_resolved": "4%"}, "mean coordination number": {"bar": "missed, with an error in a change of 13% (15% among films), against a bar of 10% and 69% for predicting no change", "least_change_taken_as_resolved": "17%"}}}, "atoms_in_the_cell": {"Al": 28, "Mg": 10, "O": 58, "Si": 3}, "density_g_per_cm3": 3.012, "youngs_modulus_gpa": 143.323, "mean_coordination": 4.512, "mean_bond_length_angstrom": 1.84, "formation_energy_ev_per_atom": -3.145, "static_dielectric_constant": 7.42, "refractive_index": 1.648, "tauc_gap_ev": 5.42, "bulk_modulus_gpa": 113.844, "shear_modulus_gpa": 55.544, "electronic_dielectric_constant": 2.677, "hse06_gap_between_levels_at_gamma_ev": 5.173, "failures": [], "structure_from_the_learned_potential": {"cubic_cell_side_angstrom": 10.362, "positions_angstrom": {"Al": [[5.959, 9.213, 5.283], [6.433, 2.048, 6.32], [2.121, 2.337, 10.275], [6.586, 5.814, 2.152], [8.742, 0.631, 1.356], [4.648, 7.895, 7.629], [8.839, 4.186, 6.215], [1.6, 6.782, 2.543], [1.469, 3.701, 1.887], [1.376, 1.764, 7.445], [5.558, 0.492, 1.397], [3.639, 10.129, 3.262], [3.779, 3.624, 7.721], [8.096, 4.739, 0.342], [4.5, 2.942, 2.209], [5.494, 5.544, 9.257], [3.184, 6.181, 5.558], [8.586, 1.775, 8.401], [9.785, 2.289, 3.799], [0.501, 7.357, 5.319], [6.671, 8.556, 2.602], [8.5, 9.538, 9.006], [4.076, 7.53, 2.588], [2.842, 7.041, 9.981], [1.392, 9.43, 0.921], [5.128, 3.822, 4.735], [0.063, 6.982, 9.877], [1.139, 5.739, 7.288]], "Mg": [[6.184, 2.742, 9.755], [0.779, 10.046, 3.755], [9.419, 8.105, 2.145], [3.027, 10.291, 9.122], [10.085, 3.934, 9.182], [0.329, 9.154, 7.454], [9.556, 5.321, 3.398], [2.787, 9.516, 5.957], [8.41, 10.279, 5.534], [7.201, 3.051, 2.812]], "O": [[9.381, 5.638, 10.053], [4.785, 3.962, 9.135], [8.831, 2.069, 2.344], [4.348, 9.345, 4.682], [2.963, 6.883, 3.818], [8.01, 2.742, 6.902], [0.94, 5.171, 2.493], [2.504, 0.693, 4.385], [1.858, 0.076, 7.5], [6.383, 5.714, 7.799], [0.725, 3.286, 0.373], [4.87, 2.976, 6.472], [3.287, 7.641, 6.6], [1.931, 0.672, 0.271], [6.011, 2.323, 1.277], [0.087, 7.252, 7.035], [8.592, 0.682, 9.953], [8.948, 10.286, 7.466], [2.271, 9.188, 2.523], [10.122, 4.618, 7.344], [6.519, 2.734, 4.632], [6.529, 0.322, 5.995], [7.186, 10.148, 1.74], [5.5, 4.325, 2.882], [5.022, 5.514, 5.438], [6.48, 1.375, 8.321], [7.742, 5.549, 5.611], [4.42, 6.951, 9.134], [2.927, 5.029, 7.131], [3.563, 3.222, 4.005], [9.797, 0.803, 4.615], [1.501, 6.2, 9.125], [3.068, 3.232, 1.214], [4.345, 1.17, 2.526], [2.675, 2.436, 8.57], [4.904, 9.135, 2.121], [9.835, 8.532, 9.351], [6.01, 7.744, 6.386], [7.326, 8.971, 4.216], [10.128, 9.938, 1.839], [1.42, 5.87, 5.469], [10.286, 7.204, 3.644], [9.389, 3.782, 4.582], [1.164, 2.579, 3.289], [10.314, 2.141, 8.319], [6.433, 5.426, 0.359], [2.363, 8.691, 9.923], [3.142, 6.685, 1.324], [0.659, 7.569, 1.131], [4.924, 0.372, 10.084], [8.101, 3.32, 9.634], [7.724, 7.356, 1.836], [1.773, 2.603, 5.962], [0.973, 9.009, 5.373], [4.576, 9.667, 7.849], [5.661, 6.997, 3.044], [6.815, 9.095, 8.989], [8.077, 4.746, 2.154]], "Si": [[2.301, 2.3, 4.497], [6.381, 6.104, 6.253], [5.793, 10.31, 8.764]]}}, "structure_relaxed_by_dft": {"cubic_cell_side_angstrom": 10.349, "positions_angstrom": {"Al": [[5.954, 9.203, 5.277], [6.425, 2.043, 6.317], [2.12, 2.339, 10.259], [6.576, 5.803, 2.156], [8.729, 0.631, 1.349], [4.638, 7.889, 7.616], [8.834, 4.171, 6.206], [1.599, 6.773, 2.54], [1.474, 3.703, 1.882], [1.371, 1.762, 7.437], [5.552, 0.491, 1.395], [3.633, 10.12, 3.254], [3.772, 3.622, 7.712], [8.09, 4.733, 0.35], [4.5, 2.94, 2.208], [5.495, 5.543, 9.247], [3.167, 6.17, 5.547], [8.576, 1.765, 8.393], [9.772, 2.283, 3.785], [0.484, 7.356, 5.325], [6.661, 8.543, 2.595], [8.487, 9.517, 8.994], [4.075, 7.517, 2.593], [2.846, 7.028, 9.967], [1.389, 9.419, 0.913], [5.12, 3.814, 4.737], [0.069, 6.972, 9.861], [1.136, 5.725, 7.279]], "Mg": [[6.175, 2.748, 9.741], [0.775, 10.023, 3.747], [9.404, 8.091, 2.13], [3.021, 10.28, 9.112], [10.064, 3.928, 9.167], [0.337, 9.146, 7.452], [9.543, 5.32, 3.408], [2.782, 9.508, 5.944], [8.405, 10.257, 5.529], [7.193, 3.047, 2.812]], "O": [[9.373, 5.63, 10.041], [4.78, 3.966, 9.12], [8.823, 2.073, 2.328], [4.345, 9.333, 4.67], [2.96, 6.867, 3.813], [8.004, 2.734, 6.895], [0.932, 5.166, 2.497], [2.502, 0.689, 4.38], [1.862, 0.079, 7.49], [6.393, 5.706, 7.794], [0.731, 3.297, 0.365], [4.86, 2.967, 6.466], [3.277, 7.631, 6.587], [1.926, 0.674, 0.269], [6.009, 2.322, 1.272], [0.088, 7.245, 7.046], [8.564, 0.677, 9.937], [8.941, 10.275, 7.458], [2.264, 9.182, 2.518], [10.109, 4.605, 7.334], [6.515, 2.73, 4.631], [6.525, 0.318, 5.994], [7.176, 10.139, 1.742], [5.497, 4.322, 2.884], [5.018, 5.505, 5.44], [6.468, 1.381, 8.306], [7.744, 5.542, 5.599], [4.418, 6.945, 9.115], [2.914, 5.019, 7.112], [3.558, 3.217, 4.005], [9.78, 0.795, 4.595], [1.507, 6.187, 9.113], [3.069, 3.225, 1.212], [4.351, 1.172, 2.532], [2.674, 2.435, 8.556], [4.898, 9.122, 2.117], [9.833, 8.529, 9.354], [6.002, 7.737, 6.378], [7.32, 8.955, 4.209], [10.114, 9.924, 1.823], [1.399, 5.866, 5.457], [10.268, 7.21, 3.643], [9.379, 3.77, 4.574], [1.159, 2.572, 3.275], [10.304, 2.132, 8.324], [6.425, 5.416, 0.365], [2.356, 8.677, 9.903], [3.142, 6.681, 1.324], [0.662, 7.554, 1.131], [4.914, 0.371, 10.072], [8.091, 3.316, 9.625], [7.709, 7.343, 1.823], [1.751, 2.598, 5.952], [0.963, 9.006, 5.377], [4.56, 9.661, 7.831], [5.657, 6.988, 3.053], [6.801, 9.077, 8.967], [8.07, 4.743, 2.16]], "Si": [[2.29, 2.296, 4.489], [6.381, 6.098, 6.245], [5.782, 10.299, 8.746]]}}, "run_times": ["melt and quench on the learned potential PET-MAD-S 1.6 (with VASP's single points, to correct its pressure), 6 runs (99 to 102 atoms): 5,432 to 6,591 s each on 4 vCPUs (AMD EPYC).", "r²SCAN+rVV10 relaxation in VASP, 6 runs (99 to 102 atoms): 184 to 314 s each on 16 vCPUs (AMD EPYC).", "r²SCAN response to a field in VASP, 4 runs (99 to 102 atoms): 720 to 1,007 s each on 16 vCPUs (AMD EPYC).", "r²SCAN+rVV10 force constants in VASP, 4 runs (99 to 102 atoms): 341 to 611 s each on 16 vCPUs (AMD EPYC).", "r²SCAN+rVV10 elastic constants in VASP, 6 runs (99 to 102 atoms): 619 to 998 s each on 16 vCPUs (AMD EPYC).", "HSE06 levels in VASP, 4 runs (99 to 102 atoms): 85 to 143 s each on 16 vCPUs (AMD EPYC, Intel Xeon).", "r²SCAN optical spectrum in VASP, 4 runs (99 to 102 atoms): 300 to 594 s each on 16 vCPUs (AMD EPYC)."]}